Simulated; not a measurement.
{"formula": "La2NiRh2", "space_group": "Cmce", "property": "surface energy and work function", "of": {"face": "(1 1 0)", "terminations": ["Ni, with LaRh at 0.77 Å beneath it as cut", "LaRh, with LaRh at 0.93 Å beneath it as cut"]}, "method": {"name": "r²SCAN on a slab", "program": "dft", "known_error": "In our r²SCAN tests, work functions were 0.2 eV too low on average and up to 0.7 (37 faces of 16 crystals), and five elements' mean surface energies within 21% of measurement; compounds' are untested."}, "notes": ["The slab has no spin, so any moment that Ni would take up at the face is left out.", "The surface stress is rough: in our test on one face of a metal, it went from 0.8 to 1.9 N/m with the mesh and the thickness.", "The cut breaks 14.3 La–Ni (3.31 to 3.39 Å), 14.3 La–Rh (2.94 to 3.08 Å), 11.9 La–La (3.36 to 3.68 Å), 4.8 Ni–Rh (2.55 Å) and 4.8 Rh–Rh (2.88 Å) bonds per nm², for the two new faces together.", "The slab's two sides differ, so its energy and stress are their means, and any pair of numbers is in the order of the terminations.", "The slab is bare and stoichiometric. A learned potential (PET-OMat) chose its cut and starting positions, from which r²SCAN relaxed it, with its middle held. A reconstruction may have been missed, and no other thickness was tried."], "values": {"mean_surface_energy_J_per_m2": 1.18, "work_function_eV": [3.19, 2.75], "mean_tensile_surface_stress_averaged_over_directions_N_per_m": 1.7, "outer_atoms_move_out_from_slab_middle_A": [{"Ni": -0.53}, {"La": 0.01, "Rh": -0.37}]}, "structure": {"cell": {"a": 5.764, "b": 9.436, "c": 7.588}, "sites": [["La", "8f", 0, 0.159, 0.4], ["Ni", "4a", 0, 0, 0], ["Rh", "8e", 0.25, 0.4023, 0.25]], "relaxed_in": "r²SCAN", "starting_structure": "a calculated one, made by putting other elements into a structure from the Materials Project or the Crystallography Open Database and relaxing it with the learned potential PET-OMat", "slab": {"atoms": 30, "thickness_A": 14.8, "surface_cell": {"a": 5.53, "b": 7.59, "gamma": 90.0}}}, "ground_state": {"method": "r²SCAN", "program": "dft", "energy_above_hull_meV_per_atom": 53, "magnetic_order": "none"}, "notes_on_the_results": {"notes": ["Another cut of this face gives 1.15 J/m²."]}, "run_times": {"this_property": ["The learned potential PET-OMat, first guess at the structure, which DFT may not use (10 atoms): 14 s on 4 vCPUs (AMD EPYC).", "The learned potential PET-OMat, screening and relaxations of candidate slabs, 4 runs (at most 112 atoms): from 42 s (1 face) to 3.5 min (13 faces) on 16 vCPUs (AMD EPYC), summing to 6.0 min.", "r²SCAN relaxation in a fixed cell, 6 runs (cell with vacuum): from 44 s (30 atoms, 35 k-points, 6 steps) to 8.2 min (60 atoms, 21 k-points, 10 steps) on 16 vCPUs, summing to 21 min.", "r²SCAN single point, 12 runs: from 19 s (10 atoms, 900 k-points) to 4.8 min (60 atoms, 40 k-points, cell with vacuum) on 16 vCPUs, summing to 21 min.", "Together these used 13 vCPU-hours.", "These runs were for 6 cuts of its faces together."]}}